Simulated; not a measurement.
{"material": "amorphous SiO₂/largely crystalline HfO₂ with an oxide layer of 75% Sr and 25% Ca", "family": "dipole layers between amorphous silica and largely crystalline hafnia", "design": {"dopant": "Sr", "codopant": "Ca", "share": 25}, "added_cations_1e14_per_cm2": {"Ca": 1.81, "Sr": 5.44}, "method": "Learned potentials made this structure. NEP89 quenched the two films, and PET-MAD relaxed them, and then, with every mass set to 25 u, melted the middle of the stack at 5000 K, held it at 3200 K for 4.5 ps, cooled it to 1400 K in 9 ps and then to 100 K, and relaxed it. r²SCAN at 500 eV (PAW, Γ point, dipole correction) then relaxed it for up to 12 steps, towards 0.12 eV/Å. Atoms tagged 0 stayed where the potentials put them, and those tagged 2 moved as one body. The undoped stacks' and crystalline oxides' values were calculated beforehand in the DFT code, with the same PAW files. A threshold shift is the vacuum step of a blank, which is the same stack with a layer of HfO₂, less this stack's.", "check_against_measurements": "This method missed its check: for six elements, differences between mean shifts were 0.32 V off, where 0.25 was allowed and predicting no change gives 0.44. That supports a large change's direction, and not its size. The other quantities are unchecked. No measured shift was compared for Ca. Measured with Sr alone, in other stacks: the most negative of five caps of unknown dose (Kirsch et al., Applied Physics Letters, 2008), whose shifts were 0.25 to 0.6 V in size (Sivasubramani et al., VLSI Symposium 2007).", "limits": "There is no silicon channel, gate metal or fixed charge, and the layer was put at the interface by hand. The potentials have no explicit long-range electrostatics. PET-MAD's energies favour large dipoles more than r²SCAN's do, so it probably exaggerates differences between layers. The slab's free faces can set its gap. The melt's height is fixed by an assumed volume for each oxide, which the added thickness mostly repeats.", "note": "This is one small glass. Its step scatters from glass to glass by 0.6 to 1.2 V, depending on the layer, so only the mean of many is a prediction. A state's shares are as the DFT code divides it among the atoms, and another division would give other shares.", "zero_of_the_shifts": "The blank only adds HfO₂ to HfO₂, which should shift nothing, yet its vacuum step lies 0.26 ± 0.05 V from that of the stack with no layer, for an unknown cause. So the zero of these shifts is unsure by about that much, and those from the blank were mostly more negative than the measured ones.", "threshold_shift_of_all_cells_V": {"mean": -1.085, "standard_error": 0.088, "cells": 127, "mean_from_the_stack_with_no_layer": -0.816}, "r2SCAN": {"vacuum_step_hafnia_less_silica_eV": -1.158, "slab_gap_eV": 4.272, "highest_filled_state_shares": {"O": 0.95, "Si": 0.03, "Hf": 0.0, "Sr": 0.0, "Ca": 0.02}, "lowest_empty_state_shares": {"O": 0.58, "Si": 0.06, "Hf": 0.14, "Sr": 0.17, "Ca": 0.04}, "threshold_shift_V": -0.544, "largest_force_left_eV_per_angstrom": 0.076, "dopants": {"Ca": {"effective_coordination_number": 3.5, "oxygen_bond_angstrom": 2.215, "share_of_its_oxygens_on_Si": 0.86, "share_of_its_oxygens_on_Hf": 0.14}, "Sr": {"effective_coordination_number": 4.89, "oxygen_bond_angstrom": 2.495, "share_of_its_oxygens_on_Si": 0.68, "share_of_its_oxygens_on_Hf": 0.56}}, "Si_O_Si_bridges": 38, "oxygens_on_one_Si": 20, "O_O_bonds": 0}, "structure_from_the_learned_potentials": {"cell_angstrom": [10.5, 10.5, 29.0], "elements": "O O O O O Si Si Si Si O Si Si O O O O O O O O Si Si O O Si Si O O O O Si O O Si Si O O Si O O Si Si Si Si O Si O O O O O O Si Si O O O Si O O O O O Si O O O O O Si O O Hf O Hf Hf Hf Hf O O O O O O O O O O O Hf O O O O O O O O O O O O O O Hf Hf Hf O O O O O Hf Hf Hf O O O O O Hf Hf Hf Hf Hf Hf O Hf O Hf Hf O O O O O Hf Hf O O Hf O O O Sr O O Sr Ca O O O Sr Sr O O Sr Sr Ca O", "tags": "0110100111100100111001010110001111000011111110111000011100000000001110012211112111212112212221211212122112122121212112121221222211221111212221121111111111111111", "positions_angstrom": [[1.5, 6.109, 8.662], [6.278, 3.392, 11.801], [0.176, 7.472, 15.794], [9.453, 1.032, 5.335], [0.129, 6.976, 13.197], [4.208, 8.184, 6.34], [9.647, 2.476, 6.13], [9.255, 2.672, 13.204], [0.787, 8.388, 12.64], [4.059, 9.573, 10.804], [8.3, 4.359, 9.44], [3.072, 6.487, 8.528], [7.533, 4.379, 8.031], [0.187, 2.32, 12.608], [8.498, 3.562, 5.716], [2.8, 2.696, 7.654], [2.256, 1.462, 9.924], [8.769, 6.06, 15.002], [4.358, 7.599, 12.501], [9.347, 2.106, 7.693], [7.524, 4.675, 6.444], [10.319, 6.262, 14.639], [7.769, 8.031, 7.773], [3.988, 1.166, 17.586], [6.704, 9.218, 7.803], [10.447, 6.455, 8.946], [8.651, 4.152, 12.792], [3.265, 4.152, 5.569], [8.193, 6.123, 6.06], [9.105, 8.671, 5.533], [1.376, 8.61, 15.579], [6.479, 1.789, 18.282], [9.122, 0.356, 9.808], [4.579, 1.179, 16.006], [9.963, 10.041, 5.846], [0.976, 9.902, 5.327], [5.645, 8.907, 6.618], [2.952, 1.328, 8.518], [6.184, 0.864, 10.81], [1.542, 9.003, 13.99], [7.294, 4.72, 12.087], [3.541, 8.073, 11.215], [7.155, 2.103, 11.231], [5.843, 3.238, 18.792], [9.763, 4.941, 9.101], [2.338, 2.895, 6.097], [5.602, 2.376, 15.666], [3.663, 6.846, 10.065], [6.445, 5.659, 13.026], [3.351, 7.867, 7.693], [0.69, 3.065, 5.965], [9.98, 10.101, 7.468], [4.397, 5.188, 6.208], [5.145, 10.413, 9.945], [6.067, 9.197, 9.318], [7.622, 5.329, 10.601], [5.934, 4.643, 6.005], [2.359, 10.478, 5.942], [3.961, 5.355, 7.776], [3.424, 9.337, 5.52], [2.252, 0.192, 7.574], [2.692, 1.472, 5.347], [4.458, 0.77, 8.782], [8.807, 7.499, 6.666], [10.143, 7.243, 7.53], [4.354, 6.725, 5.593], [10.052, 7.34, 10.177], [10.308, 9.555, 12.187], [8.089, 2.847, 10.09], [9.003, 0.622, 8.25], [7.481, 0.161, 7.82], [1.958, 8.14, 11.551], [3.996, 5.031, 23.244], [5.146, 3.28, 23.669], [8.211, 8.579, 19.595], [5.478, 6.798, 18.268], [8.136, 7.596, 16.314], [0.191, 6.839, 18.432], [10.396, 3.29, 23.673], [1.462, 8.473, 18.196], [1.452, 5.269, 17.804], [1.823, 3.334, 19.989], [2.704, 3.288, 23.62], [4.273, 3.299, 19.192], [5.466, 5.031, 21.855], [9.183, 3.308, 19.318], [6.458, 4.61, 18.099], [5.465, 8.533, 21.853], [10.392, 10.289, 23.668], [5.462, 10.225, 18.34], [7.95, 10.287, 23.619], [7.992, 8.537, 21.661], [5.467, 1.534, 21.85], [6.269, 6.791, 16.319], [2.701, 10.284, 23.616], [1.572, 10.339, 19.944], [0.901, 5.118, 15.039], [2.745, 1.54, 21.661], [1.32, 1.541, 18.0], [2.743, 8.538, 21.656], [9.137, 1.06, 17.66], [5.143, 10.283, 23.666], [5.14, 6.781, 23.668], [7.742, 8.928, 15.056], [2.695, 5.736, 16.008], [1.331, 10.29, 22.143], [2.779, 1.567, 19.373], [7.994, 5.036, 21.664], [10.392, 6.786, 23.669], [4.352, 8.498, 18.035], [7.949, 6.79, 23.619], [6.894, 8.547, 18.026], [6.584, 3.284, 22.144], [8.258, 1.501, 19.475], [1.334, 3.29, 22.145], [0.853, 9.988, 16.205], [4.062, 6.717, 19.802], [7.996, 1.539, 21.662], [6.841, 10.272, 19.946], [7.953, 3.287, 23.62], [2.842, 5.054, 19.429], [3.994, 8.532, 23.242], [9.244, 8.536, 23.247], [8.185, 5.066, 19.497], [6.58, 6.783, 22.144], [9.247, 5.036, 23.248], [2.7, 6.788, 23.612], [3.999, 1.533, 23.244], [9.091, 5.656, 17.734], [0.287, 10.32, 18.226], [6.582, 10.285, 22.143], [0.215, 8.538, 21.857], [1.552, 6.683, 20.003], [4.05, 10.34, 19.765], [9.366, 6.814, 19.952], [2.742, 7.73, 15.81], [9.248, 1.539, 23.248], [2.957, 8.533, 19.571], [0.217, 1.542, 21.857], [2.745, 5.033, 21.659], [1.329, 6.787, 22.14], [3.937, 5.193, 14.653], [9.416, 8.458, 17.862], [0.215, 5.037, 21.855], [10.297, 3.382, 17.143], [6.804, 6.724, 19.884], [3.956, 5.513, 17.568], [8.441, 8.763, 10.838], [0.442, 0.937, 10.875], [3.514, 0.804, 14.891], [6.8, 3.328, 20.118], [9.392, 10.262, 19.805], [7.73, 0.795, 15.617], [6.369, 4.593, 15.338], [5.58, 10.346, 16.25], [9.291, 2.472, 14.812], [5.102, 8.426, 14.741], [1.304, 1.044, 14.356], [4.324, 5.403, 12.493], [8.099, 1.634, 12.494]]}, "structure_after_r2SCAN": {"cell_angstrom": [10.5, 10.5, 29.0], "elements": "O O O O O Si Si Si Si O Si Si O O O O O O O O Si Si O O Si Si O O O O Si O O Si Si O O Si O O Si Si Si Si O Si O O O O O O Si Si O O O Si O O O O O Si O O O O O Si O O Hf O Hf Hf Hf Hf O O O O O O O O O O O Hf O O O O O O O O O O O O O O Hf Hf Hf O O O O O Hf Hf Hf O O O O O Hf Hf Hf Hf Hf Hf O Hf O Hf Hf O O O O O Hf Hf O O Hf O O O Sr O O Sr Ca O O O Sr Sr O O Sr Sr Ca O", "tags": "0110100111100100111001010110001111000011111110111000011100000000001110012211112111212112212221211212122112122121212112121221222211221111212221121111111111111111", "positions_angstrom": [[1.5, 6.109, 8.662], [6.294, 3.421, 11.769], [0.239, 7.502, 15.665], [9.453, 1.032, 5.335], [0.236, 6.948, 13.086], [4.208, 8.184, 6.34], [9.647, 2.476, 6.13], [9.298, 2.702, 13.105], [0.772, 8.404, 12.526], [4.13, 9.568, 10.847], [8.323, 4.355, 9.421], [3.072, 6.487, 8.528], [7.533, 4.379, 8.031], [0.194, 2.32, 12.449], [8.498, 3.562, 5.716], [2.8, 2.696, 7.654], [2.269, 1.478, 9.926], [8.815, 6.11, 14.866], [4.211, 7.544, 12.509], [9.347, 2.106, 7.693], [7.524, 4.675, 6.444], [10.374, 6.274, 14.53], [7.769, 8.031, 7.773], [4.069, 1.258, 17.434], [6.704, 9.218, 7.803], [10.448, 6.447, 8.942], [8.663, 4.179, 12.73], [3.265, 4.152, 5.569], [8.193, 6.123, 6.06], [9.105, 8.671, 5.533], [1.429, 8.65, 15.422], [6.555, 1.861, 18.136], [9.111, 0.343, 9.804], [4.651, 1.273, 15.853], [9.963, 10.041, 5.846], [0.976, 9.902, 5.327], [5.645, 8.907, 6.618], [2.952, 1.328, 8.518], [6.191, 0.882, 10.804], [1.559, 9.057, 13.84], [7.304, 4.754, 12.028], [3.507, 8.085, 11.188], [7.165, 2.124, 11.214], [5.926, 3.313, 18.637], [9.787, 4.924, 9.076], [2.338, 2.895, 6.097], [5.717, 2.433, 15.524], [3.661, 6.854, 10.053], [6.446, 5.721, 12.929], [3.351, 7.867, 7.693], [0.69, 3.065, 5.965], [9.98, 10.101, 7.468], [4.397, 5.188, 6.208], [5.16, 10.424, 9.944], [6.068, 9.198, 9.311], [7.635, 5.35, 10.544], [5.934, 4.643, 6.005], [2.359, 10.478, 5.942], [3.961, 5.355, 7.776], [3.424, 9.337, 5.52], [2.252, 0.192, 7.574], [2.692, 1.472, 5.347], [4.458, 0.77, 8.782], [8.807, 7.499, 6.666], [10.143, 7.243, 7.53], [4.354, 6.725, 5.593], [10.04, 7.322, 10.175], [10.193, 9.505, 12.148], [8.104, 2.852, 10.073], [9.003, 0.622, 8.25], [7.481, 0.161, 7.82], [1.916, 8.299, 11.378], [4.091, 5.108, 23.085], [5.241, 3.356, 23.51], [8.292, 8.658, 19.436], [5.547, 6.874, 18.127], [8.197, 7.66, 16.175], [0.269, 6.912, 18.281], [10.491, 3.366, 23.514], [1.536, 8.542, 18.048], [1.516, 5.328, 17.668], [1.908, 3.405, 19.829], [2.799, 3.364, 23.46], [4.359, 3.376, 19.042], [5.562, 5.108, 21.696], [9.262, 3.384, 19.175], [6.532, 4.681, 17.939], [5.56, 8.609, 21.693], [10.488, 10.365, 23.508], [5.532, 10.299, 18.183], [8.046, 10.364, 23.459], [8.088, 8.613, 21.502], [5.562, 1.611, 21.691], [6.321, 6.864, 16.171], [2.796, 10.361, 23.456], [1.654, 10.417, 19.776], [0.934, 5.121, 14.952], [2.84, 1.616, 21.501], [1.399, 1.607, 17.82], [2.838, 8.615, 21.496], [9.2, 1.125, 17.509], [5.238, 10.36, 23.506], [5.236, 6.858, 23.508], [7.802, 8.974, 14.902], [2.74, 5.775, 15.886], [1.426, 10.366, 21.983], [2.855, 1.646, 19.205], [8.089, 5.112, 21.504], [10.487, 6.862, 23.51], [4.424, 8.572, 17.88], [8.044, 6.866, 23.459], [6.968, 8.622, 17.865], [6.68, 3.36, 21.984], [8.336, 1.571, 19.322], [1.43, 3.366, 21.985], [0.908, 10.023, 16.057], [4.152, 6.794, 19.662], [8.091, 1.615, 21.503], [6.924, 10.346, 19.781], [8.048, 3.364, 23.461], [2.92, 5.127, 19.282], [4.089, 8.609, 23.082], [9.339, 8.613, 23.087], [8.267, 5.145, 19.344], [6.676, 6.86, 21.984], [9.342, 5.112, 23.088], [2.795, 6.865, 23.452], [4.094, 1.61, 23.084], [9.155, 5.738, 17.581], [0.361, 10.395, 18.073], [6.677, 10.361, 21.984], [0.31, 8.615, 21.697], [1.64, 6.758, 19.844], [4.133, 10.42, 19.605], [9.457, 6.891, 19.802], [2.797, 7.772, 15.646], [9.343, 1.615, 23.088], [3.037, 8.608, 19.412], [0.312, 1.619, 21.697], [2.84, 5.11, 21.499], [1.425, 6.864, 21.981], [3.965, 5.166, 14.56], [9.489, 8.531, 17.705], [0.31, 5.114, 21.695], [10.359, 3.453, 16.994], [6.894, 6.804, 19.723], [4.018, 5.593, 17.429], [8.378, 8.71, 10.803], [0.476, 0.795, 10.846], [3.554, 0.976, 14.75], [6.883, 3.41, 19.958], [9.478, 10.336, 19.658], [7.795, 0.847, 15.457], [6.422, 4.658, 15.226], [5.614, 10.414, 16.081], [9.405, 2.513, 14.71], [5.136, 8.459, 14.634], [1.333, 1.159, 14.3], [4.314, 5.338, 12.397], [8.098, 1.664, 12.487]]}, "run_times": ["melt and quench of 2 cells with the learned potential PET-MAD, 64 runs (160 atoms): 2,532 to 5,174 s each on 4 vCPUs (AMD EPYC, Intel Xeon).", "r²SCAN relaxation, 127 runs (160 atoms): 103 to 1,049 s each on 16 vCPUs (AMD EPYC, Intel Xeon).", "HSE06 single point, 4 runs (160 atoms): 415 to 643 s each on 16 vCPUs (AMD EPYC)."]}